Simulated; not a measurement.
{"formula": "Na2PtBr6", "space_group": "P2_1/c", "property": "Bader charges", "method": {"name": "r²SCAN+rVV10, with Bader's analysis of the density", "program": "our DFT code", "known_error": "In our tests on over 100 crystals, our DFT code's and VASP's mean charges of an element differed by 0.01 e in the median, and by about 0.3 e at most, in perchlorates, where our DFT code's match a calculation with all the electrons."}, "notes": ["A Bader charge is not an oxidation state: in a salt it's usually smaller, and in an alloy it also counts how the atoms share the space.", "Our own script averages the atoms' charges, and gives any maximum of the density on a bond between two like atoms of a non-metal or metalloid to those atoms.", "The values leave out spin–orbit coupling.", "The remaining notes are on the crystal's structure and ground state.", "In our tests on compounds of Rh, Ir, Pd, Pt or Au with oxygen or a halogen, the gap in r²SCAN+rVV10 was typically 30 to 50% narrower than HSE06's, which may itself be too wide."], "structure": {"cell": {"a": 6.811, "b": 7.106, "c": 11.907, "beta": 123.91}, "sites": [["Na", "4e", 0.2905, 0.0911, 0.7594], ["Pt", "2a", 0, 0, 0], ["Br", "4e", 0.1309, 0.0158, 0.2409], ["Br", "4e", 0.2296, 0.7045, 0.048], ["Br", "4e", 0.3502, 0.1897, 0.0549]], "relaxed_in": "r²SCAN+rVV10", "starting_structure": "a calculated one from the Alexandria database"}, "values": {"mean_charges_e": {"Na": 0.89, "Pt": 0.66, "Br": -0.4}, "mean_basin_volumes_Å3": {"Na": 10.0, "Pt": 16.1, "Br": 33.8}}, "ground_state": {"method": "r²SCAN+rVV10", "program": "our DFT code", "energy_above_hull_meV_per_atom": 0, "magnetic_order": "none"}, "run_times": {"this_property": ["Our DFT code, r²SCAN+rVV10 single point with Bader charges (18 atoms, 90 k-points): 19 s on 16 vCPUs (Intel Xeon)."]}}